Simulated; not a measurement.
{"formula": "Ca3YRh8", "space_group": "R3m", "property": "electric field gradients and quadrupole couplings", "method": {"name": "r²SCAN", "program": "dft", "known_error": "In our tests on 74 crystals, 83 quadrupole couplings of various elements lay typically 10% from the measured ones, and within 25% four times in five, though small ones can be far off."}, "notes": ["The gradients are for atoms at rest. Vzz is the tensor's principal value of largest size. A coupling is the size of eQVzz/h, for the isotope's tabulated quadrupole moment Q (Stone, IAEA, INDC(NDS)-0833, 2021). A site's number counts its element's sites in the structure's order."], "caution": "Some of these results are doubtful; see the notes after them.", "values": {"sites": {"Ca1": {"Vzz_1e21_V_per_m2": 0.23, "asymmetry": 0.0, "Vzz_axis": "along c (towards a neighbouring Ca)", "isotope": "43Ca", "quadrupole_coupling_size_MHz": 0.231, "highest_NQR_line_MHz": 0.049}, "Ca2": {"Vzz_1e21_V_per_m2": -0.01}, "Ca3": {"Vzz_1e21_V_per_m2": -0.14, "asymmetry": 0.0, "Vzz_axis": "along c (towards a neighbouring Y)", "isotope": "43Ca", "quadrupole_coupling_size_MHz": 0.136, "highest_NQR_line_MHz": 0.029}, "Y": {"Vzz_1e21_V_per_m2": 0.0}, "Rh1": {"Vzz_1e21_V_per_m2": -1.84, "asymmetry": 0.0}, "Rh2": {"Vzz_1e21_V_per_m2": -1.13, "asymmetry": 0.0}, "Rh3": {"Vzz_1e21_V_per_m2": -1.92, "asymmetry": 0.46}, "Rh4": {"Vzz_1e21_V_per_m2": -1.35, "asymmetry": 0.71}}}, "structure": {"cell": {"a": 5.306, "c": 25.948}, "sites": [["Ca", "3a", 0, 0, 0], ["Ca", "3a", 0, 0, 0.1237], ["Ca", "3a", 0, 0, 0.4966], ["Y", "3a", 0, 0, 0.6231], ["Rh", "3a", 0, 0, 0.3109], ["Rh", "3a", 0, 0, 0.8108], ["Rh", "9b", 0.1662, 0.8338, 0.8948], ["Rh", "9b", 0.1672, 0.8328, 0.3934]], "relaxed_in": "r²SCAN", "starting_structure": "a calculated one from the Alexandria database"}, "ground_state": {"method": "r²SCAN", "program": "dft", "energy_above_hull_meV_per_atom": 0, "magnetic_order": "none"}, "notes_on_the_results": {"notes": ["At Y, Vzz is under 0.005 in size, and is counted as zero.", "At Rh1, Rh2, Rh3 and Rh4, a coarser mesh of k-points may change the gradient by up to a quarter, or by 0.04 × 10²¹ V/m² where it is small.", "At Ca2 the asymmetry comes out as 0.00, with Vzz along c (towards a neighbouring Ca), and 43Ca's coupling and highest NQR line as 0.0055 and 0.0012 MHz. Only Vzz is given as a value, and it shows only that the gradient is near zero, since in a metal so small a one may be mostly the k-mesh's noise."]}, "run_times": {"this_property": ["r²SCAN single point with electric field gradients (12 atoms, 864 k-points): 19 s on 16 vCPUs (AMD EPYC).", "r²SCAN single point with electric field gradients (12 atoms, 500 k-points): 46 s on 4 vCPUs (AMD EPYC).", "Together these used 8.1 vCPU-minutes."]}}